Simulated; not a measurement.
{"formula": "Zn2TeS", "space_group": "Cm", "property": "surface energy and band edges", "of": {"face": "(0 1 0)", "termination": "Zn2TeS, with Zn2TeS at 2.04 Å beneath it as cut"}, "method": {"name": "r²SCAN on a slab, with HSE06 for the band edges that are marked so", "program": "dft", "known_error": "In our tests on ten faces, ionisation energies were on average 0.4 eV off in HSE06 and 0.8 in r²SCAN, and up to 1.1 and 1.7 too low (MgO), and seven faces' affinities 0.3 and 0.4 eV off on average, and up to 0.9 and 1.2; the surface energy is untested."}, "notes": ["The cut breaks 4.3 Zn–S (2.39 to 2.40 Å) and 4.3 Zn–Te (2.60 Å) bonds per nm², for the two new faces together.", "The slab is bare and stoichiometric. A learned potential (PET-OMat) chose its cut and starting positions, from which r²SCAN relaxed it, with its middle held. A reconstruction may have been missed.", "The values leave out spin–orbit coupling.", "The remaining notes are on the crystal's structure and ground state.", "The gap in r²SCAN is typically 20 to 30% too narrow, by our tests."], "values": {"surface_energy_J_per_m2": 0.33, "ionisation_energy_eV": 5.39, "electron_affinity_eV": 3.78, "ionisation_energy_hse06_eV": 5.69, "electron_affinity_hse06_eV": 3.58, "gap_at_face_eV": 1.62, "tensile_surface_stress_averaged_over_directions_N_per_m": 0.2, "outer_atoms_move_out_from_slab_middle_A": {"S": -0.07, "Te": 0.32, "Zn": {"least": -0.62, "greatest": -0.37}}}, "structure": {"cell": {"a": 13.464, "b": 4.078, "c": 7.037, "beta": 100.39}, "sites": [["Zn", "2a", 0, 0, 0], ["Zn", "2a", 0.2278, 0, 0.748], ["Zn", "2a", 0.4718, 0, 0.4433], ["Zn", "2a", 0.7437, 0, 0.2031], ["Te", "2a", 0.4256, 0, 0.7915], ["Te", "2a", 0.6692, 0, 0.5256], ["S", "2a", 0.1784, 0, 0.0482], ["S", "2a", 0.921, 0, 0.275]], "relaxed_in": "r²SCAN", "starting_structure": "a calculated one from the Alexandria database", "slab": {"atoms": 64, "thickness_A": 16.3, "surface_cell": {"a": 7.04, "b": 13.46, "gamma": 79.6}}}, "ground_state": {"method": "r²SCAN", "program": "dft", "energy_above_hull_meV_per_atom": 50, "magnetic_order": "none"}, "run_times": {"this_property": ["The learned potential PET-OMat, first guess at the structure, which DFT may not use (8 atoms): 9 s on 4 vCPUs (AMD EPYC).", "The learned potential PET-OMat, screening and relaxations of candidate slabs, 4 runs (at most 128 atoms): from 57 s (1 face) to 4.4 min (15 faces) on 16 vCPUs (AMD EPYC), summing to 8.4 min.", "r²SCAN relaxation in a fixed cell (40 atoms, 6 k-points, cell with vacuum, 4 steps): 3.2 min on 4 vCPUs (Intel Xeon Platinum 8259CL).", "r²SCAN relaxation in a fixed cell (48 atoms, 6 k-points, cell with vacuum, 5 steps): 46 s on 16 vCPUs (AMD EPYC).", "r²SCAN single point, 3 runs: from 7 s (8 atoms, 72 k-points) to 53 s (40 atoms, 6 k-points, cell with vacuum) on 4 vCPUs (Intel Xeon), summing to 91 s.", "r²SCAN single point (48 atoms, 6 k-points, cell with vacuum): 24 s on 16 vCPUs (AMD EPYC).", "r²SCAN relaxation in a fixed cell, 2 runs (6 k-points, cell with vacuum, 5 steps): 72 s (64 atoms) and 1.9 min (72 atoms) on 16 vCPUs (Intel Xeon).", "r²SCAN single point, 13 runs: from 19 s (64 atoms, 6 k-points, cell with vacuum) to 7.0 min (48 atoms, 56 k-points, cell with vacuum) on 16 vCPUs, summing to 22 min.", "r²SCAN single point, 4 runs: from 18 s (8 atoms, 75 k-points) to 45 s (48 atoms, 2 k-points, cell with vacuum) on 4 vCPUs (Intel Xeon), summing to 2.1 min.", "r²SCAN single point with band energies, 2 runs (6 k-points, bands at 17 k-points, cell with vacuum): 64 s (64 atoms) and 2.8 min (72 atoms) on 16 vCPUs.", "r²SCAN single point with band energies, 2 runs (8 atoms, bands at 1 k-point): 9 s (36 k-points) and 11 s (64 k-points) on 4 vCPUs (Intel Xeon).", "HSE06 single point with band energies (8 atoms, 64 k-points, bands at 1 k-point): 23 s on 16 vCPUs (Intel Xeon).", "HSE06 single point, 2 runs (2 k-points, cell with vacuum): 89 s (40 atoms) and 93 s (48 atoms) on 16 vCPUs (Intel Xeon).", "Together these used 12 vCPU-hours.", "These runs were for 6 cuts of its faces together."]}}